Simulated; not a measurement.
{"formula": "BiMgO2F", "space_group": "P2_1/m", "property": "refractive index and optical absorption", "method": {"name": "r²SCAN by independent particles, moved to HSE06's gap, without excitons, local fields, phonons or spin–orbit coupling", "program": "dft", "known_error": "In our tests on 54 crystals with direct gaps over 1.2 eV, it missed the refractive index measured below the gap by 3% on average, while Abbe numbers were about a quarter too high, and absorption near the edge was often only half the measured."}, "notes": ["Local fields would lower the index and the absorption most for light polarised perpendicular to its layers. In our tests on four layered semiconductors, that index less the one within the layers was 0.2 to 0.6 too high, so a large birefringence may be half the real one, and a small one many times too small or of the wrong sign. If p, d or f levels of Bi form a band edge, spin–orbit coupling mixes them, which can shrink the spread between polarisations.", "The onsets share the error of HSE06's gap. In our tests on 56 compounds of Tl, Pb or Bi, HSE06 without spin–orbit coupling missed the measured gap by 0.5 eV on average, and was usually too wide.", "Coordinates of k are in the reciprocal axes of the conventional cell.", "The remaining notes are on the crystal's structure and ground state.", "With spin–orbit coupling a gap in r²SCAN is usually too narrow, so it needn't be nearer the real one than the gap without."], "caution": "Some of these results are doubtful; see the notes after them.", "structure": {"cell": {"a": 5.001, "b": 3.94, "c": 7.48, "beta": 93.23}, "sites": [["Bi", "2e", 0.2401, 0.25, 0.1428], ["Mg", "2e", 0.1239, 0.25, 0.6303], ["O", "2e", 0.9758, 0.25, 0.8849], ["O", "2e", 1.0067, 0.25, 0.3667], ["F", "2e", 0.4993, 0.25, 0.6826]], "relaxed_in": "r²SCAN", "starting_structure": "a calculated one from the Open Quantum Materials Database"}, "values": {"refractive_index_at_long_wavelengths": 1.92, "electronic_permittivity": 3.68, "refractive_index_at_589_nm": 1.97, "refractive_index_at_589_nm_by_polarisation": {"at 26° from a": 1.9, "along b": 2.0, "at 23° from c": 2.01}, "birefringence_at_long_wavelengths": 0.095, "birefringence_at_589_nm": 0.108, "abbe_number": 27, "onset_of_direct_absorption_at_1_per_μm_eV": 4.97, "onset_above_band_gap_eV": 0.1, "onset_of_direct_absorption_at_10_per_μm_eV": 5.09, "direct_absorption_at_589_nm_per_μm": 0, "efficiency_of_an_ideal_solar_cell_0.5_μm_thick_by_direct_absorption_percent": 0.0}, "ground_state": {"method": "r²SCAN", "program": "dft", "energy_above_hull_meV_per_atom": 37, "magnetic_order": "none"}, "notes_on_the_results": {"notes": ["Every transition is moved up by 0.69 eV, which makes the least direct gap 4.97 eV, as in HSE06. The band gap in HSE06 is 4.87 eV, and without phonons nothing is absorbed between the two.", "The transition across r²SCAN's least direct gap, at a point near k = (0.22, 0, 0.16), is allowed: its Kane energy 2|p|²/m is 1.90 eV, as a mean over polarisations.", "Some polarisation reaches 1 per μm at 4.97 eV, and at 5.32 eV all of them do, a spread of 0.35 eV. The first polarisation lies at 33° from a and the last along b, 90° apart.", "Up to 12 eV, the mean ε₂, smoothed by 0.1 eV, has peaks of 5.5 at 5.9 eV and 4.9 at 8.4 eV.", "Spin–orbit coupling, which is left out, narrows the least direct gap by 0.27 eV, and may move the onsets by as much.", "The remaining notes are on the crystal's structure and ground state.", "Without spin–orbit coupling, a wide gap in r²SCAN of an oxide of Bi is typically within about 10% of the measured edge of absorption."]}, "run_times": {"this_property": ["HSE06 single point with band energies (10 atoms, 36 k-points, bands at 10 k-points): 11 s on 16 vCPUs (AMD EPYC).", "r²SCAN single point with independent-particle optics (10 atoms, 120 k-points, 60-point k-mesh for the optics, 76 bands, k·p interpolation between the k-points): 34 s on 4 vCPUs (AMD EPYC).", "r²SCAN single point with independent-particle optics (10 atoms, 120 k-points, 1 k-point for the optics, 19 empty bands): 12 s on 4 vCPUs (AMD EPYC).", "Together these used 6.0 vCPU-minutes."]}}